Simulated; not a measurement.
{"formula": "Mg7Al3", "space_group": "C2/m", "property": "plasma frequency and Fermi velocity", "method": {"name": "r²SCAN", "program": "The DFT code and BoltzTraP2 26.3.1", "known_error": "In our tests on 28 metals, its plasma frequencies missed the measured ones by 13% in the median and were mostly too high, most of all in the magnets Fe and FeSn, at 1.7 and 2.6 times the measured."}, "notes": ["BoltzTraP2 interpolated the bands from 2269 irreducible k-points. The sums over the Fermi surface are at 300 K, without spin–orbit coupling. The plasma frequency is Drude's, unscreened. All electrons are taken to have one mean free path λ, which isn't calculated. Correlations that make electrons heavier are left out."], "structure": {"cell": {"a": 15.606, "b": 4.308, "c": 6.16, "beta": 101.63}, "sites": [["Mg", "2a", 0, 0, 0], ["Mg", "4i", 0.2003, 0, 0.6039], ["Mg", "4i", 0.3977, 0, 0.1968], ["Mg", "4i", 0.4018, 0, 0.6996], ["Al", "2c", 0, 0, 0.5], ["Al", "4i", 0.2046, 0, 0.0967]], "relaxed_in": "r²SCAN", "starting_structure": "a calculated one from the Alexandria database"}, "values": {"plasma_frequency_eV": 6.83, "rms_fermi_velocity_1e5_m_per_s": 10.0, "resistivity_times_mean_free_path_1e-16_ohm_m2": 11.2, "lowest_plasma_frequency_eV": 6.29, "highest_plasma_frequency_eV": 7.38, "resistivity_times_mean_free_path_along_best_axis_1e-16_ohm_m2": 9.58, "resistivity_times_mean_free_path_along_worst_axis_1e-16_ohm_m2": 12.8}, "ground_state": {"method": "r²SCAN", "program": "dft", "energy_above_hull_meV_per_atom": 30, "magnetic_order": "none"}, "notes_on_the_results": {"notes": ["The plasma frequency is 7.38 eV along b, 6.77 at 14° from c and 6.29 at 14° from the normal to the bc plane, with a root mean square of 6.83. On their own k-mesh, these sums have 0.36 states per eV and atom at the Fermi level.", "The resistivity times λ is 9.58 × 10⁻¹⁶ Ω m² along b, 11.5 at 17° from c and 12.8 at 17° from the normal to the bc plane, with a harmonic mean of 11.2."]}, "run_times": {"this_property": ["r²SCAN single point with band energies, 7 runs (10 atoms, 240 k-points): from 8 s (bands at 112 k-points) to 31 s (bands at 2,269 k-points) on 16 vCPUs (AMD EPYC), summing to 97 s.", "BoltzTraP2, band interpolation and Boltzmann transport, 4 runs (10 atoms): from 19 s (9 bands, 112 irreducible k-points) to 51 s (10 bands, 2,269 irreducible k-points) on 4 vCPUs (AMD EPYC), summing to 2.0 min.", "Together these used 34 vCPU-minutes."]}}